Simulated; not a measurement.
{"formula": "Sr3SnS4", "space_group": "Pmmm", "property": "electric field gradients and quadrupole couplings", "method": {"name": "r²SCAN+rVV10", "program": "dft", "known_error": "In our tests on 74 crystals, 83 quadrupole couplings of various elements lay typically 10% from the measured ones, and within 25% four times in five, though small ones can be far off."}, "notes": ["The gradients are for atoms at rest. Vzz is the tensor's principal value of largest size. A coupling is the size of eQVzz/h, for the isotope's tabulated quadrupole moment Q (Stone, IAEA, INDC(NDS)-0833, 2021). A site's number counts its element's sites in the structure's order.", "Spin–orbit coupling is left out, which can move the gradients at and beside Sn. In our tests it moved some heavy elements' by next to nothing, and Bi's in Bi₂Se₃ by over half.", "The remaining notes are on the crystal's structure and ground state.", "The gap in r²SCAN+rVV10 is typically 20 to 30% too narrow, by our tests."], "caution": "The crystal's structure or ground state is in some doubt; see the notes after the results.", "structure": {"cell": {"a": 4.224, "b": 5.961, "c": 8.456}, "sites": [["Sr", "1a", 0, 0, 0], ["Sr", "2t", 0.5, 0.5, 0.2527], ["Sn", "1c", 0, 0, 0.5], ["S", "1e", 0, 0.5, 0], ["S", "1g", 0, 0.5, 0.5], ["S", "2s", 0.5, 0, 0.253]], "relaxed_in": "r²SCAN+rVV10", "starting_structure": "a calculated one, made by putting other elements into a structure from the Materials Project or the Crystallography Open Database and relaxing it with the learned potential PET-OMat"}, "values": {"sites": {"Sr1": {"Vzz_1e21_V_per_m2": -1.55, "asymmetry": 0.26, "isotope": "87Sr", "quadrupole_coupling_size_MHz": 11.4, "highest_NQR_line_MHz": 1.89}, "Sr2": {"Vzz_1e21_V_per_m2": -0.034, "asymmetry": 0.65, "isotope": "87Sr", "quadrupole_coupling_size_MHz": 0.249, "highest_NQR_line_MHz": 0.04}, "Sn": {"Vzz_1e21_V_per_m2": -2.29, "asymmetry": 0.13}, "S1": {"Vzz_1e21_V_per_m2": -0.134, "asymmetry": 0.21, "Vzz_axis": "along b (towards a neighbouring Sr)", "isotope": "33S", "quadrupole_coupling_size_MHz": 0.225, "highest_NQR_line_MHz": 0.113}, "S2": {"Vzz_1e21_V_per_m2": 8.19, "asymmetry": 0.0, "Vzz_axis": "along b (towards a neighbouring Sn)", "isotope": "33S", "quadrupole_coupling_size_MHz": 13.7, "highest_NQR_line_MHz": 6.87}, "S3": {"Vzz_1e21_V_per_m2": -3.83, "asymmetry": 0.1, "Vzz_axis": "along b (towards a neighbouring Sr)", "isotope": "33S", "quadrupole_coupling_size_MHz": 6.42, "highest_NQR_line_MHz": 3.22}}}, "ground_state": {"method": "r²SCAN+rVV10", "program": "dft", "energy_above_hull_meV_per_atom": 40, "magnetic_order": "none"}, "notes_on_the_results": {"notes": ["By Löwdin's projections, S1's p orbital along the axis of Vzz holds 1.62 electrons, and the two across it 1.62 each on average; S2's p orbital along the axis of Vzz holds 1.45 electrons, and the two across it 1.66 each on average; S3's p orbital along the axis of Vzz holds 1.66 electrons, and the two across it 1.56 each on average. These counts move charge from anions to cations, so they compare only between sites with like neighbours, and to about 0.03 electron. In our tests such counts followed large changes of a gradient, but not always those of about 10%.", "The remaining notes are on the crystal's structure and ground state.", "Another structure of this formula, one from OQMD in space group Pmm2, lies 12 meV per atom below the crystal."]}, "run_times": {"this_property": ["r²SCAN+rVV10 single point with electric field gradients (8 atoms, 200 k-points): 7 s on 4 vCPUs (AMD EPYC).", "r²SCAN+rVV10 single point (8 atoms, 200 k-points): 9 s on 4 vCPUs (AMD EPYC).", "Together these used 64 vCPU-seconds."]}}